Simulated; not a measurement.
{"formula": "Ag3RuI2Cl6", "space_group": "C2/m", "property": "band gap", "method": {"name": "HSE06, without phonons or spin–orbit coupling", "program": "dft", "known_error": "In our tests HSE06 left no gap in two magnets that are measured to have one of about 1 eV or more."}, "notes": ["The calculation keeps the crystal's symmetry, so it could miss a gap that needs orbitals or charges to order, or atoms to pair.", "Spin–orbit coupling, which is left out, can open a gap in a partly filled 4d or 5d shell.", "The remaining notes are on the crystal's structure and ground state.", "A non-collinear magnetic order, of which none was calculated, may be lower.", "Without a U, r²SCAN+rVV10 can turn an insulating oxide or halide with moments into a metal.", "The magnetic orders were compared without spin–orbit coupling, which is strong on Ru, and can change which is lowest.", "r²SCAN+rVV10 can give a metal moments that are too large, or that the real one lacks, and can choose the wrong order."], "values": {"band_gap_eV": 0.0}, "structure": {"cell": {"a": 14.092, "b": 7.302, "c": 5.834, "beta": 91.24}, "sites": [["Ag", "2a", 0, 0, 0], ["Ag", "4f", 0.25, 0.25, 0.5], ["Ru", "2d", 0, 0.5, 0.5], ["I", "4i", 0.1869, 0, 0.1768], ["Cl", "4i", 0.3678, 0, 0.7332], ["Cl", "8j", 0.0731, 0.273, 0.7215]], "relaxed_in": "r²SCAN+rVV10", "starting_structure": "a calculated one from the Alexandria database"}, "ground_state": {"method": "r²SCAN+rVV10", "program": "dft", "energy_above_hull_meV_per_atom": 11, "band_gap_eV": 0.0, "band_gap_with_spin_orbit_eV": 0.0, "magnetic_order": "antiferromagnetic"}, "run_times": {"this_property": ["HSE06 single point with band energies, 2 runs (24 atoms, 30 k-points, bands at 7 k-points, spin-polarised): 3.7 to 5.0 min each on 32 vCPUs (Intel Xeon).", "PBEsol+U single point, 6 runs (24 atoms, 9 k-points, spin-polarised): 23 to 62 s each on 4 vCPUs (Intel Xeon), summing to 4.7 min.", "PBEsol+U search for the lowest filling of the orbitals (24 atoms, 9 k-points, spin-polarised, light settings): 6.8 min on 4 vCPUs (Intel Xeon).", "Together these used 5.4 vCPU-hours."]}}